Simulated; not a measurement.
{"formula": "GdYRu2Si4", "space_group": "Pm", "property": "magnetic ground state among collinear orders", "method": {"name": "r²SCAN", "program": "dft", "known_error": "On compounds whose moments are Gd's in our tests, it told rightly whether a magnet has a net moment or is an antiferromagnet in 74 of 88, and gave a net moment to 14 of the 68 antiferromagnets. Its competing phases and elements may have used any of our builds. Put on one zero, their energies agreed within 0.13 meV per atom in nine of ten, but about one magnetic run in fifty ended in another state."}, "notes": ["The moments are spins alone, and a site's is that within a sphere whose radius is about 0.4 of its atom's shortest bond.", "r²SCAN can choose the wrong magnetic order in a metal."], "caution": "Some of these results are doubtful; see the notes after them.", "values": {"magnetic_order": "ferromagnetic", "kind_of_order_is_decided_in_this_method": false, "net_moment_μB_per_formula_unit": 7.19, "magnetisation_T": 0.59, "site_moments_μB": {"Gd": 7.07}, "spin_polarisation_at_fermi_level_percent": -8, "list_of_orders": [{"order": "parallel spins", "energy_meV_per_magnetic_atom": 0}, {"order": "spins opposed in all of the Gd–Gd pairs at 4.01 Å, all at 4.43 Å and all at 8.17 Å", "energy_meV_per_magnetic_atom": 0.3}, {"order": "spins opposed in all of the Gd–Gd pairs at 4.01 Å, all at 4.43 Å and none at 8.17 Å", "energy_meV_per_magnetic_atom": 0.6}, {"order": "spins opposed in all of the Gd–Gd pairs at 4.01 Å, none at 4.43 Å and none at 8.17 Å", "energy_meV_per_magnetic_atom": 0.8}]}, "structure": {"cell": {"a": 4.426, "b": 4.008, "c": 8.173, "beta": 101.72}, "sites": [["Gd", "1a", 0, 0, 0], ["Y", "1b", 0.1663, 0.5, 0.4023], ["Ru", "1a", 0.6996, 0, 0.5855], ["Ru", "1b", 0.465, 0.5, 0.8141], ["Si", "1a", 0.2472, 0, 0.6905], ["Si", "1a", 0.6165, 0, 0.2914], ["Si", "1b", 0.5485, 0.5, 0.1095], ["Si", "1b", 0.9176, 0.5, 0.7093]], "relaxed_in": "r²SCAN", "starting_structure": "a calculated one from the Open Quantum Materials Database"}, "ground_state": {"method": "r²SCAN", "program": "dft", "energy_above_hull_meV_per_atom": 0}, "notes_on_the_results": {"notes": ["By their coarse meshes of k-points, the list's energies can be several meV off.", "The polarisation is averaged over about 0.1 eV, and is negative since it favours the minority spin.", "The magnetic order is undecided, since the lowest states are too close to rank with confidence. One of them has opposed spins and no net moment, and the values are for another.", "This is the lowest state found from eight collinear starts. The list's distances and energies, per Gd, are from rougher runs with fewer k-points, on the structure relaxed from parallel spins. With the full k-points, and relaxed only where that promised a gain, the best other state lies 1.3 meV per Gd higher. The list leaves out further states, from +0.8 up."]}}